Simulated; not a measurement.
{"formula": "Ce2NiN2", "space_group": "I4/mmm", "property": "orbital make-up of the electronic states", "method": {"name": "r²SCAN, with Löwdin's projections of the states", "program": "our DFT code", "known_error": "In our tests on 61 crystals, our DFT code and VASP agreed within 0.05 eV on a centre and 1 point on a share nine times in ten, but another choice of orbitals often changes a share by 10 to 60% of itself, and typically moves a centre by 0.1 eV, or by 0.3 for an early metal's d and 0.7 for a metal's p."}, "notes": ["Our DFT code projects the states on free atoms' orbitals, made orthogonal by Löwdin's method, and our own script averages over energy, so counts and shares are approximate.", "A shell's centre is the mean energy of the middle 80% of its filled states, over all its element's atoms, and its marks are the means around their 10% and 90% points. Its count includes its share of the bonds, so a formally empty shell has one too.", "What a shell has below the lowest energy that is counted, as in the 2s bands of N, O and F, is left out, so its count can be short.", "Energies are from the Fermi level, and states are counted down to −12 eV. A shell may have gaps between its marks, so its centre is a mean and needn't be a level. Weight in a distant band can pull a mark far out, and the centre too.", "Densities of states are of both spins, and are converged to about 5%, except beside narrow peaks and in dips. Those at the Fermi level are averaged over about 0.1 eV, so beside a steep edge they take in its tail.", "The rest of the states lies in shells that aren't named, such as most elements' outer s, or in no orbital, as between the atoms. Most metals' empty p shells aren't projected on, so their neighbours' counts and shares take in part of that weight.", "The d shell of Ce is wide enough to take in part of the neighbours' states, so its weight in the filled states and at the Fermi level can be too high.", "These states are calculated without spin–orbit coupling, which would split Ce 4f.", "The remaining notes are on the crystal's structure and ground state.", "r²SCAN leaves the 4f electron of trivalent Ce at the Fermi level, which can make an insulator a metal. A partly filled 4f shell has several states in r²SCAN, and a calculation can end in one that is up to 0.1 eV per atom above the lowest."], "caution": "The crystal's structure or ground state is in some doubt; see the notes after the results.", "structure": {"cell": {"a": 3.593, "c": 11.898}, "sites": [["Ce", "4e", 0, 0, 0.3539], ["Ni", "2a", 0, 0, 0], ["N", "4e", 0, 0, 0.1581]], "relaxed_in": "r²SCAN", "starting_structure": "a calculated one from the Alexandria database"}, "values": {"filled_shells": {"Ce 5d": {"electrons_per_atom": 1.8, "centre_eV": -3.02, "lower_mark_eV": -4.9, "upper_mark_eV": -0.7}, "Ce 4f": {"electrons_per_atom": 1.0, "centre_eV": -0.91, "lower_mark_eV": -3.6, "upper_mark_eV": 0.0}, "Ni 3d": {"electrons_per_atom": 8.7, "centre_eV": -2.02, "lower_mark_eV": -4.0, "upper_mark_eV": -1.1}, "N 2p": {"electrons_per_atom": 3.9, "centre_eV": -3.68, "lower_mark_eV": -5.0, "upper_mark_eV": -1.8}}, "states_at_the_fermi_level_per_eV_per_atom": 0.64, "mean_states_per_eV_per_atom_in_ranges_from_the_fermi_level": {"−1.5 to 0 eV": 0.81, "−0.3 to 0 eV": 0.9, "0 to 0.3 eV": 0.66, "0 to 1.5 eV": 3.27}, "shares_at_the_fermi_level_percent": {"Ce 4f": 79, "Ce 5d": 9, "Ni 3d": 7, "N 2p": 2, "the rest": 3}, "states_at_the_fermi_level_per_eV_per_atom_of_its_element": {"Ce 5d": 0.14, "Ce 4f": 1.27, "Ni 3d": 0.22, "N 2p": 0.032}}, "ground_state": {"method": "r²SCAN", "program": "our DFT code", "energy_above_hull_meV_per_atom": 0, "magnetic_order": "antiferromagnetic"}, "notes_on_the_results": {"notes": ["Within 1.5 eV of the Fermi level the density of states, per eV and atom and averaged over about 0.1 eV, is highest (5.51) at +1.10 eV. It stays above half of that from +0.53 to +1.43 eV. Within 1.5 eV of the Fermi level it is lowest (0.11) at −0.75 eV.", "The remaining notes are on the crystal's structure and ground state.", "Only some starts reach its moments, and DFT often gives such a metal moments that the real one lacks, so this one's may not be real."]}, "run_times": {"this_property": ["Our DFT code, r²SCAN single point with density of states (5 atoms, 10×10×10 k-mesh, 19×19×19 k-mesh for the density of states, spin-polarised): 31 s on 16 vCPUs (AMD EPYC)."]}}